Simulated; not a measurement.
{"formula": "La3CuGe2", "space_group": "Pnma", "property": "orbital make-up of the electronic states", "method": {"name": "r²SCAN, with Löwdin's projections of the states", "program": "our DFT code", "known_error": "In our tests on 61 crystals, our DFT code and VASP agreed within 0.05 eV on a centre and 1 point on a share nine times in ten, but another choice of orbitals often changes a share by 10 to 60% of itself, and typically moves a centre by 0.1 eV, or by 0.3 for an early metal's d and 0.7 for a metal's p."}, "notes": ["Our DFT code projects the states on free atoms' orbitals, made orthogonal by Löwdin's method, and our own script averages over energy, so counts and shares are approximate.", "A shell's centre is the mean energy of the middle 80% of its filled states, over all its element's atoms, and its marks are the means around their 10% and 90% points. Its count includes its share of the bonds, so a formally empty shell has one too.", "Energies are from the Fermi level, and states are counted down to −12 eV, or −17 for La 5d, Ge 4s and Ge 4p. A shell may have gaps between its marks, so its centre is a mean and needn't be a level. Weight in a distant band can pull a mark far out, and the centre too.", "Densities of states are of both spins, and are converged to about 5%, except beside narrow peaks and in dips. Those at the Fermi level are averaged over about 0.1 eV, so beside a steep edge they take in its tail.", "The rest of the states lies in shells that aren't named, such as most elements' outer s, or in no orbital, as between the atoms. Most metals' empty p shells aren't projected on, so their neighbours' counts and shares take in part of that weight.", "The d shell of La is wide enough to take in part of the neighbours' states, so its weight in the filled states and at the Fermi level can be too high.", "The f shell of La is empty in the free atom, so its count is mixed in from other states, and its weight in the filled states and at the Fermi level depends much on the projection.", "The remaining notes are on the crystal's structure and ground state.", "r²SCAN can give a metal moments that are too large, or that the real one lacks, and can choose the wrong order."], "values": {"filled_shells": {"La 5d": {"electrons_per_atom": 2.1, "centre_eV": -1.78, "lower_mark_eV": -6.0, "upper_mark_eV": -0.3}, "La 4f": {"electrons_per_atom": 0.1, "centre_eV": -1.37, "lower_mark_eV": -4.3, "upper_mark_eV": -0.3}, "Cu 3d": {"electrons_per_atom": 9.7, "centre_eV": -3.35, "lower_mark_eV": -3.6, "upper_mark_eV": -2.6}, "Ge 4s": {"electrons_per_atom": 1.4, "centre_eV": -8.1, "lower_mark_eV": -8.6, "upper_mark_eV": -6.2}, "Ge 4p": {"electrons_per_atom": 3.1, "centre_eV": -1.8, "lower_mark_eV": -3.7, "upper_mark_eV": -0.8}}, "states_at_the_fermi_level_per_eV_per_atom": 0.42, "mean_states_per_eV_per_atom_in_ranges_from_the_fermi_level": {"−1.5 to 0 eV": 0.8, "−0.3 to 0 eV": 0.49, "0 to 0.3 eV": 0.53, "0 to 1.5 eV": 0.78}, "shares_at_the_fermi_level_percent": {"La 5d": 71, "Ge 4p": 10, "La 4f": 7, "Cu 3d": 3, "Ge 4s": 1, "the rest": 9}, "states_at_the_fermi_level_per_eV_per_atom_of_its_element": {"La 5d": 0.59, "La 4f": 0.054, "Cu 3d": 0.064, "Ge 4s": 0.008, "Ge 4p": 0.13}}, "structure": {"cell": {"a": 12.144, "b": 4.366, "c": 12.16}, "sites": [["La", "4c", 0.0567, 0.25, 0.1252], ["La", "4c", 0.206, 0.25, 0.8073], ["La", "4c", 0.3765, 0.25, 0.0624], ["Cu", "4c", 0.1295, 0.25, 0.3707], ["Ge", "4c", 0.3052, 0.25, 0.4945], ["Ge", "4c", 0.4711, 0.25, 0.8206]], "relaxed_in": "r²SCAN", "starting_structure": "a calculated one from the Alexandria database"}, "ground_state": {"method": "r²SCAN", "program": "our DFT code", "energy_above_hull_meV_per_atom": 28, "magnetic_order": "ferromagnetic"}, "notes_on_the_results": {"notes": ["Within 1.5 eV of the Fermi level the density of states, per eV and atom and averaged over about 0.1 eV, is highest (1.26) at −1.05 eV. It stays above half of that from −2.08 to −0.83 eV, which reaches beyond those 1.5 eV. Within 1.5 eV of the Fermi level it is lowest (0.42) at the Fermi level."]}, "run_times": {"this_property": ["Our DFT code, r²SCAN single point with density of states (24 atoms, 72 k-points, 540-point k-mesh for the density of states, spin-polarised): 3.6 min on 16 vCPUs (AMD EPYC)."]}}